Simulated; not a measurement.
{"formula": "Bi2MgVO6", "space_group": "P2_1/c", "property": "magnetic ground state among collinear orders", "method": {"name": "r²SCAN+U (U = 1 eV on V)", "program": "dft", "known_error": "On oxides and halides with a U in our tests, it told rightly whether a magnet has a net moment or is an antiferromagnet in 158 of 184, missed measured ordered moments by 0.3 μB on average, and gave an order to 10 of 11 that really have none. Its competing phases and elements may have used any of our builds. Put on one zero, their energies agreed within 0.13 meV per atom in nine of ten, but about one magnetic run in fifty ended in another state."}, "notes": ["The moments are spins alone, and a site's is that within a sphere whose radius is about 0.4 of its atom's shortest bond.", "A label such as O3 counts that element's sites, in the structure's order.", "The values with spin–orbit coupling rest on a further run, with no atom moved and the spins started along c. All the others leave it out.", "A U can give moments to a compound with one d electron that really has none, as it does the metal SrVO₃, and VO₂, whose ions really pair."], "caution": "Some of these results are doubtful; see the notes after them.", "values": {"magnetic_order": "ferromagnetic", "kind_of_order_is_decided_in_this_method": true, "net_moment_μB_per_formula_unit": 1.0, "magnetisation_T": 0.096, "site_moments_μB": {"V": 0.81, "O3": -0.05}, "with_spin_orbit": {"sizes_of_spin_moments_μB": {"V": 0.81}, "net_spin_moment_μB_per_formula_unit": 0.99}, "without_it_on_the_same_k_points": {"sizes_of_spin_moments_μB": {"V": 0.81}, "net_spin_moment_μB_per_formula_unit": 1.0}, "list_of_orders": [{"order": "parallel spins", "energy_meV_per_magnetic_atom": 0}, {"order": "spins opposed in all of the V–V pairs at 5.38 Å, all at 5.55 Å and none at 5.69 Å", "energy_meV_per_magnetic_atom": 1.2}, {"order": "spins opposed in none of the V–V pairs at 5.38 Å, 1/4 at 5.55 Å and half at 5.69 Å", "energy_meV_per_magnetic_atom": 1.2}, {"order": "spins opposed in none of the V–V pairs at 5.38 Å, half at 5.55 Å and none at 5.69 Å", "energy_meV_per_magnetic_atom": 2.1}]}, "structure": {"cell": {"a": 5.38, "b": 5.692, "c": 9.525, "beta": 124}, "sites": [["Bi", "4e", 0.225, 0.061, 0.7284], ["Mg", "2a", 0, 0, 0], ["V", "2d", 0.5, 0, 0.5], ["O", "4e", 0.1677, 0.0341, 0.2545], ["O", "4e", 0.2087, 0.6832, 0.0245], ["O", "4e", 0.3611, 0.2309, 0.0457]], "relaxed_in": "r²SCAN+U (U = 1 eV on V)", "starting_structure": "a calculated one from the Alexandria database"}, "ground_state": {"method": "r²SCAN+U", "program": "dft", "energy_above_hull_meV_per_atom": 54}, "notes_on_the_results": {"notes": ["By their coarse meshes of k-points, the list's energies can be several meV off.", "This is the lowest state found from ten collinear starts. The list's distances and energies, per V, are from rougher runs with fewer k-points, on the structure relaxed from parallel spins. With the full k-points, and relaxed only where that promised a gain, the best other state lies 1.2 meV per V higher. The list leaves out further states, from +2.4 up.", "The electrons with a U may settle in several states, and this is the lowest that a search found in this cell."]}}